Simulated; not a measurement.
{"material": "amorphous Ca₀.₉Hf₀.₁O₁.₁ on GaN", "family": "amorphous insulators on GaN and silicon carbide", "design": {"channel": "GaN", "host": "Ca", "guest": "Hf", "share": 0.1, "nitrogen": 0}, "what": "one cell of amorphous Ca₀.₉Hf₀.₁O₁.₁", "formula": "Ca47Hf5O57", "method": "Quenched from the melt with the learned potential PET-MAD, which also gave the vibrations, and relaxed with its cell in r²SCAN (our DFT code). The gap with vibrations is from one snapshot, so its difference from the gap at rest is noisy. A gap is at Γ. It passes over one filled level for every 20 anions, and up to as many empty ones that are spread over fewer than ten atoms. Our DFT code is version 0.2.0, and VASP is version 6.6.1, in our patched build r10. PET-MAD gives forces in two ways, as the gradient of its energy and by a quicker direct prediction, which needn't agree with it. This cell was quenched with the gradient, and the glasses in the method's own check against measurements with the direct forces. The optical permittivity is from r²SCAN in VASP.", "check_against_measurements": {"summary": "Barriers for holes were compared with 18 photoemission values from three groups, mostly of simple oxides on GaN. A change of insulator within one group's values was 0.63 eV off, against 1.03 eV for predicting no change, but among the metal oxides alone it was hardly better than predicting no change. Barriers for electrons failed the same check (1.6 eV off, no better than no change), and oxynitrides, the interface's own dipole and the other properties are unchecked.", "properties": {"barrier for holes": {"bar": "missed, with an error in a change of 0.63 eV, where 0.5 was allowed and predicting no change gives 1.03", "least_change_taken_as_resolved": "0.65 eV"}}, "failed": {"barrier for electrons": "an error in a change of 1.63 eV, against a bar of 0.50 and 1.60 for predicting no change"}}, "known_limit": "Against 12 measured cases on GaN and SiC, ten of this method's conduction edges were within about 0.8 eV, as often high as low. MgO's was about 3 eV too low, and that of an oxide of Al and Ti 1.5 eV too high. So a change in the barrier for electrons between insulators was no better than predicting none.", "caveats": ["By our own rule, a cell is partly crystallised if its cations' strongest Bragg peak is over half a perfect crystal's. Glassy ones have 0.15 to 0.4 of it, and some lie between.", "The hybrid's gaps of these glasses can miss those of real films by about 2 eV either way. Silica's is 9.9 eV against a measured 8.9 (Afanas'ev and Stesmans, 2000), and MgO's barriers on GaN are 2.3 eV for holes and 0.1 for electrons, against a measured 1.2 and 2.8 (Supardan and colleagues, 2019)."], "quench_ps": 13.8, "partly_crystallised": false, "density_g_cm3": 3.548, "optical_permittivity_zz": 3.326, "gap_ev": {"r2scan": 3.202, "hse06": 4.144, "dielectric_dependent_pbe0": 5.301, "dielectric_dependent_pbe0_with_vibrations": 5.253}, "cations": {"Ca": {"anions_around": 5.234, "median_bond_angstrom": 2.338}, "Hf": {"anions_around": 5.0, "median_bond_angstrom": 2.048}}, "largest_force_left_ev_angstrom": 0.021, "structure_from_learned_potential": {"lattice_angstrom": [[11.993, 0.0, 0.0], [0.0, 11.993, 0.0], [0.0, 0.0, 11.993]], "sites_fractional": [["O", 0.4179, 0.8792, 0.4501], ["O", 0.7998, 0.7365, 0.8067], ["O", 0.4854, 0.9242, 0.8718], ["Ca", 0.3974, 0.0648, 0.7857], ["O", 0.5342, 0.0582, 0.1137], ["O", 0.6481, 0.8214, 0.2617], ["Ca", 0.9545, 0.8392, 0.2495], ["Ca", 0.448, 0.8827, 0.6351], ["Ca", 0.2333, 0.8234, 0.4537], ["O", 0.1181, 0.8716, 0.3209], ["Ca", 0.8828, 0.8746, 0.9553], ["O", 0.5444, 0.5826, 0.296], ["O", 0.0679, 0.0986, 0.7276], ["Ca", 0.269, 0.5345, 0.4685], ["Ca", 0.7929, 0.3953, 0.6435], ["Hf", 0.6107, 0.3404, 0.819], ["Ca", 0.5785, 0.4496, 0.4238], ["Ca", 0.4737, 0.6987, 0.4271], ["O", 0.58, 0.6912, 0.9445], ["O", 0.7685, 0.253, 0.8081], ["Ca", 0.0095, 0.4079, 0.8789], ["Ca", 0.2465, 0.8031, 0.1812], ["Ca", 0.4339, 0.3322, 0.6073], ["Ca", 0.1862, 0.4069, 0.1186], ["O", 0.7977, 0.7614, 0.483], ["O", 0.9149, 0.5935, 0.647], ["Ca", 0.6396, 0.8222, 0.8197], ["O", 0.224, 0.3543, 0.6446], ["O", 0.9272, 0.6492, 0.3038], ["O", 0.6103, 0.3298, 0.2421], ["Ca", 0.5873, 0.4749, 0.138], ["O", 0.499, 0.2794, 0.4434], ["O", 0.8118, 0.0475, 0.5685], ["O", 0.7627, 0.138, 0.0541], ["Ca", 0.9185, 0.9802, 0.7068], ["O", 0.4457, 0.3941, 0.7946], ["Ca", 0.7116, 0.004, 0.1929], ["O", 0.341, 0.6419, 0.7983], ["O", 0.605, 0.052, 0.3572], ["Ca", 0.7329, 0.6533, 0.618], ["O", 0.2988, 0.6786, 0.3478], ["O", 0.5011, 0.063, 0.6339], ["O", 0.6461, 0.3986, 0.9748], ["Ca", 0.4001, 0.7579, 0.9305], ["Ca", 0.7268, 0.9275, 0.4414], ["Ca", 0.9671, 0.6857, 0.485], ["Ca", 0.9089, 0.5963, 0.1163], ["O", 0.5357, 0.1956, 0.8849], ["Hf", 0.9468, 0.6614, 0.7936], ["O", 0.2919, 0.1763, 0.3722], ["Ca", 0.9172, 0.1122, 0.4277], ["O", 0.2773, 0.911, 0.7078], ["Ca", 0.4972, 0.581, 0.7182], ["Ca", 0.7348, 0.662, 0.3317], ["O", 0.9522, 0.2677, 0.9792], ["O", 0.9821, 0.346, 0.6911], ["Ca", 0.2674, 0.4716, 0.8079], ["Ca", 0.4814, 0.9334, 0.2674], ["O", 0.719, 0.6202, 0.1258], ["O", 0.0672, 0.4769, 0.4407], ["Ca", 0.3695, 0.9912, 0.0369], ["Hf", 0.6171, 0.7544, 0.1039], ["Ca", 0.4035, 0.2965, 0.2804], ["Ca", 0.6007, 0.2366, 0.0814], ["Hf", 0.8512, 0.152, 0.9173], ["O", 0.9792, 0.0385, 0.935], ["O", 0.8563, 0.9846, 0.3073], ["O", 0.2015, 0.6068, 0.1176], ["O", 0.4442, 0.5273, 0.5398], ["Ca", 0.3691, 0.5742, 0.2047], ["O", 0.9119, 0.5633, 0.9256], ["Ca", 0.4422, 0.0945, 0.4586], ["Ca", 0.123, 0.701, 0.979], ["O", 0.0001, 0.4436, 0.1922], ["O", 0.1024, 0.5762, 0.7995], ["Ca", 0.1101, 0.579, 0.2834], ["O", 0.8553, 0.2646, 0.3455], ["O", 0.1871, 0.356, 0.9367], ["O", 0.4488, 0.7696, 0.1262], ["Ca", 0.0762, 0.4981, 0.6218], ["Ca", 0.8982, 0.4441, 0.3667], ["O", 0.1105, 0.2141, 0.1842], ["O", 0.2382, 0.8446, 0.9831], ["Ca", 0.6763, 0.1216, 0.6795], ["O", 0.266, 0.438, 0.3017], ["Ca", 0.1463, 0.3035, 0.364], ["O", 0.7057, 0.877, 0.0345], ["O", 0.0694, 0.1931, 0.4948], ["O", 0.5722, 0.7449, 0.656], ["O", 0.0287, 0.8096, 0.8056], ["O", 0.1537, 0.6778, 0.5531], ["Ca", 0.2036, 0.7386, 0.7215], ["Ca", 0.182, 0.0611, 0.2831], ["Ca", 0.7197, 0.5689, 0.9203], ["Ca", 0.6695, 0.2226, 0.3775], ["O", 0.6227, 0.3018, 0.6487], ["Ca", 0.6179, 0.0292, 0.9511], ["O", 0.7503, 0.505, 0.4749], ["Ca", 0.9274, 0.2684, 0.1682], ["O", 0.2778, 0.1115, 0.9247], ["O", 0.6759, 0.4976, 0.7539], ["Hf", 0.0968, 0.2365, 0.6461], ["Ca", 0.3706, 0.2867, 0.9477], ["Ca", 0.155, 0.9658, 0.8474], ["O", 0.3117, 0.9696, 0.2052], ["O", 0.9775, 0.7685, 0.0754], ["Ca", 0.1151, 0.1746, 0.9957], ["O", 0.7714, 0.0124, 0.827], ["O", 0.4051, 0.3858, 0.1048]]}, "structure_after_r2scan": {"lattice_angstrom": [[12.042, -0.159, -0.1], [-0.159, 11.861, 0.14], [-0.1, 0.14, 12.091]], "sites_fractional": [["O", 0.4209, 0.878, 0.4534], ["O", 0.8012, 0.7377, 0.8107], ["O", 0.4869, 0.9218, 0.8701], ["Ca", 0.3968, 0.0659, 0.7864], ["O", 0.5388, 0.0509, 0.1141], ["O", 0.6466, 0.8194, 0.2613], ["Ca", 0.953, 0.838, 0.2453], ["Ca", 0.4466, 0.8811, 0.6399], ["Ca", 0.2375, 0.8202, 0.4466], ["O", 0.1183, 0.8647, 0.3152], ["Ca", 0.8816, 0.8722, 0.9547], ["O", 0.5442, 0.5817, 0.2956], ["O", 0.0766, 0.1061, 0.7303], ["Ca", 0.2703, 0.5269, 0.4705], ["Ca", 0.7911, 0.3963, 0.648], ["Hf", 0.6091, 0.341, 0.8213], ["Ca", 0.5774, 0.4489, 0.4258], ["Ca", 0.4766, 0.6981, 0.4271], ["O", 0.579, 0.6885, 0.9472], ["O", 0.7674, 0.2567, 0.8107], ["Ca", 0.0103, 0.4111, 0.8764], ["Ca", 0.2444, 0.8, 0.1779], ["Ca", 0.4356, 0.3283, 0.6075], ["Ca", 0.1882, 0.4075, 0.1183], ["O", 0.7939, 0.758, 0.4794], ["O", 0.9138, 0.6008, 0.6465], ["Ca", 0.6417, 0.8232, 0.8205], ["O", 0.2243, 0.3631, 0.6407], ["O", 0.9264, 0.6473, 0.3049], ["O", 0.6017, 0.3274, 0.2391], ["Ca", 0.5796, 0.4752, 0.1346], ["O", 0.498, 0.2769, 0.4445], ["O", 0.8097, 0.0476, 0.5724], ["O", 0.7655, 0.1379, 0.0561], ["Ca", 0.9198, 0.9898, 0.7153], ["O", 0.4453, 0.3942, 0.7939], ["Ca", 0.715, 0.0019, 0.1952], ["O", 0.3442, 0.6459, 0.7888], ["O", 0.6058, 0.0501, 0.3576], ["Ca", 0.7321, 0.6536, 0.6192], ["O", 0.3009, 0.6771, 0.3481], ["O", 0.4979, 0.0661, 0.6355], ["O", 0.6435, 0.3991, 0.9767], ["Ca", 0.4006, 0.7543, 0.9298], ["Ca", 0.7245, 0.9249, 0.4432], ["Ca", 0.9654, 0.6965, 0.4818], ["Ca", 0.9082, 0.5937, 0.1189], ["O", 0.5344, 0.1949, 0.8905], ["Hf", 0.9467, 0.665, 0.7926], ["O", 0.2886, 0.1703, 0.3719], ["Ca", 0.9134, 0.1114, 0.4294], ["O", 0.2792, 0.9168, 0.7125], ["Ca", 0.4982, 0.5814, 0.7174], ["Ca", 0.7346, 0.6577, 0.3303], ["O", 0.9541, 0.2692, 0.9793], ["O", 0.982, 0.3494, 0.6915], ["Ca", 0.2672, 0.4734, 0.8022], ["Ca", 0.4834, 0.9299, 0.2658], ["O", 0.7202, 0.62, 0.1273], ["O", 0.0709, 0.4724, 0.4416], ["Ca", 0.3724, 0.9869, 0.0354], ["Hf", 0.6166, 0.7525, 0.105], ["Ca", 0.4013, 0.2962, 0.2813], ["Ca", 0.6044, 0.2329, 0.0827], ["Hf", 0.8494, 0.1537, 0.919], ["O", 0.9762, 0.0405, 0.9282], ["O", 0.8581, 0.9792, 0.312], ["O", 0.1994, 0.6074, 0.1203], ["O", 0.4485, 0.5266, 0.5394], ["Ca", 0.3685, 0.5759, 0.2077], ["O", 0.9162, 0.5661, 0.9278], ["Ca", 0.4415, 0.0891, 0.4581], ["Ca", 0.1191, 0.6974, 0.9798], ["O", 0.0014, 0.4419, 0.196], ["O", 0.1015, 0.5808, 0.7984], ["Ca", 0.1107, 0.5787, 0.2865], ["O", 0.852, 0.2604, 0.338], ["O", 0.1882, 0.3588, 0.935], ["O", 0.4483, 0.7675, 0.1239], ["Ca", 0.0728, 0.5074, 0.6188], ["Ca", 0.9003, 0.4403, 0.3686], ["O", 0.1125, 0.2132, 0.1793], ["O", 0.24, 0.8406, 0.9803], ["Ca", 0.6745, 0.1214, 0.6804], ["O", 0.267, 0.4354, 0.3041], ["Ca", 0.1453, 0.2993, 0.3611], ["O", 0.7092, 0.8758, 0.0365], ["O", 0.0629, 0.198, 0.4963], ["O", 0.5772, 0.7487, 0.6577], ["O", 0.0288, 0.815, 0.802], ["O", 0.1532, 0.6812, 0.552], ["Ca", 0.2022, 0.7433, 0.7203], ["Ca", 0.1834, 0.0565, 0.2746], ["Ca", 0.7213, 0.5718, 0.9225], ["Ca", 0.6672, 0.224, 0.3752], ["O", 0.6196, 0.3035, 0.6536], ["Ca", 0.6182, 0.0274, 0.9526], ["O", 0.7523, 0.4975, 0.4755], ["Ca", 0.9299, 0.2661, 0.1661], ["O", 0.2794, 0.1115, 0.9273], ["O", 0.6768, 0.501, 0.7561], ["Hf", 0.0958, 0.2445, 0.6438], ["Ca", 0.3705, 0.2894, 0.9494], ["Ca", 0.1578, 0.967, 0.8473], ["O", 0.3143, 0.9682, 0.2028], ["O", 0.9797, 0.7688, 0.0756], ["Ca", 0.1162, 0.1769, 0.9902], ["O", 0.7668, 0.0137, 0.8284], ["O", 0.3968, 0.392, 0.1055]]}, "run_times": ["r²SCAN and HSE06 on the channel's crystal in our DFT code (4 atoms): 11 s on 16 vCPUs (Intel Xeon).", "melt and quench of the insulator on the channel with PET-MAD, 10 runs (292 atoms): 1,151 to 2,296 s each on 16 vCPUs (AMD EPYC).", "r²SCAN relaxation of the stack in our DFT code, 10 runs (382 atoms): 377 to 1,140 s each on 16 vCPUs (AMD EPYC, Intel Xeon).", "melt, quench and vibrations of the glass with PET-MAD, on its energy's gradient, 6 runs (109 atoms): 3,673 to 3,803 s each on 4 vCPUs (AMD EPYC).", "r²SCAN relaxation of the glass in our DFT code, 6 runs (109 atoms): 80 to 2,000 s each on 16 vCPUs (AMD EPYC, Intel Xeon).", "levels of the glass in our DFT code, once with HSE06 and twice with dielectric-dependent PBE0, 6 runs (109 atoms): 350 to 1,003 s each on 16 vCPUs (AMD EPYC, Intel Xeon)."]}